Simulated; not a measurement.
{"formula": "Fe7Rh", "space_group": "Im-3m", "property": "magnetic ground state among collinear orders", "method": {"name": "r²SCAN", "program": "dft", "known_error": "On metals of V to Ni other than oxides and halides in our tests, it told rightly whether a magnet has a net moment or is an antiferromagnet in 82 of 96, made strong magnets' net moments 14% too large on average, and gave moments to 13 of 22 that have no magnetic order. Its competing phases and elements may have used one too. Put on one zero, their energies agreed within 0.13 meV per atom in nine of ten, but about one magnetic run in fifty ended in another state."}, "notes": ["The moments are spins alone, and a site's is that within a sphere whose radius is about 0.4 of its atom's shortest bond.", "A label such as Fe1 counts that element's sites, in the structure's order.", "Moments that are too large can reverse the polarisation's sign, as they do in iron.", "r²SCAN puts the magnetic metals Cr, Fe and Co too low in energy beside many of their compounds, so one that has been made can seem unstable, most of all where that element is among its competing phases.", "In our tests r²SCAN made most magnetic metals' net moments too large, a few by over half. A weak moment can be several times too large, and even a large one may not be real."], "caution": "Some of these results are doubtful; see the notes after them.", "structure": {"cell": {"a": 5.794}, "sites": [["Fe", "6b", 0, 0.5, 0.5], ["Fe", "8c", 0.25, 0.25, 0.25], ["Rh", "2a", 0, 0, 0]], "relaxed_in": "r²SCAN", "starting_structure": "a calculated one, made by putting other elements into a structure from the Materials Project or the Crystallography Open Database and relaxing it with the learned potential PET-OMat"}, "values": {"magnetic_order": "ferromagnetic", "kind_of_order_is_decided_in_this_method": true, "net_moment_μB_per_formula_unit": 20.06, "magnetisation_T": 2.4, "site_moments_μB": {"Fe1": 2.81, "Fe2": 2.95, "Rh": 0.9}, "spin_polarisation_at_fermi_level_percent": -69, "list_of_orders": [{"order": "parallel spins", "energy_meV_per_magnetic_atom": 0}, {"order": "spins opposed in 1/4 of the Fe1–Fe2 pairs at 2.51 Å and 1/3 of the Fe1–Fe1 pairs at 2.90 Å", "energy_meV_per_magnetic_atom": 189}, {"order": "spins opposed in 1/3 of the Fe1–Fe2 pairs at 2.51 Å and 2/3 of the Fe1–Fe1 pairs at 2.90 Å", "energy_meV_per_magnetic_atom": 221}, {"order": "spins opposed in all of the Fe1–Fe2 pairs at 2.51 Å and none of the Fe1–Fe1 pairs at 2.90 Å", "energy_meV_per_magnetic_atom": 641}]}, "ground_state": {"method": "r²SCAN", "program": "dft", "energy_above_hull_meV_per_atom": 7}, "notes_on_the_results": {"notes": ["By their coarse meshes of k-points, the list's energies can be several meV off.", "The polarisation is averaged over about 0.1 eV, and is negative since it favours the minority spin.", "This is the lowest state found from 12 collinear starts. The list's distances and energies, per Fe, are from rougher runs with fewer k-points, on the structure relaxed from parallel spins. With the two compared states relaxed and with the full k-points, the best other state lies 176 meV per Fe higher. The list leaves out further states, from +331 up.", "The ground state leaves out spin–orbit coupling, which is strong on Rh, and can change or remove the moments, and with them the order and any gap."]}}